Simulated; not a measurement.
{"material": "amorphous SiO₂/largely crystalline HfO₂ with an oxide layer of 50% Sm and 50% Ti", "family": "dipole layers between amorphous silica and largely crystalline hafnia", "design": {"dopant": "Ti", "codopant": "Sm", "share": 50}, "added_cations_1e14_per_cm2": {"Sm": 3.63, "Ti": 3.63}, "method": "Learned potentials made this structure. NEP89 quenched the two films, and PET-MAD relaxed them, and then, with every mass set to 25 u, melted the middle of the stack at 5000 K, held it at 3200 K for 4.5 ps, cooled it to 1400 K in 9 ps and then to 100 K, and relaxed it. r²SCAN in our DFT code at 500 eV (PAW, Γ point, dipole correction) then relaxed it for up to 12 steps, towards 0.12 eV/Å. Atoms tagged 0 stayed where the potentials put them, and those tagged 2 moved as one body. The undoped stacks' and crystalline oxides' values were calculated beforehand in our DFT code, with the same PAW files. A threshold shift is the vacuum step of a blank, which is the same stack with a layer of HfO₂, less this stack's. The learned potential is poor for open 4f shells, so it melted Y in place of Sm, and only the DFT relaxation tells the two apart. There Sm is trivalent, with its 4f electrons held in the core, so their levels are left out of the gap.", "check_against_measurements": "This method missed its check: for six elements, differences between mean shifts were 0.32 V off, where 0.25 was allowed and predicting no change gives 0.44. That supports a large change's direction, and not its size. The other quantities are unchecked. No measured shift was compared for Sm. Measured with Ti alone, in other stacks: about +0.25 V for 1 nm of its oxide (Maeng et al., Applied Physics Letters 96, 082905, 2010).", "limits": "There is no silicon channel, gate metal or fixed charge, and the layer was put at the interface by hand. The potentials have no explicit long-range electrostatics. PET-MAD's energies favour large dipoles more than r²SCAN's do, so it probably exaggerates differences between layers. The slab's free faces can set its gap. The melt's height is fixed by an assumed volume for each oxide, which the added thickness mostly repeats.", "note": "This is one small glass. Its step scatters from glass to glass by 0.6 to 1.2 V, depending on the layer, so only the mean of many is a prediction. A state's shares are as our DFT code divides it among the atoms, and another division would give other shares.", "caution": "Some of these results are doubtful; see the notes after them.", "zero_of_the_shifts": "The blank only adds HfO₂ to HfO₂, which should shift nothing, yet its vacuum step lies 0.26 ± 0.05 V from that of the stack with no layer, for an unknown cause. So the zero of these shifts is unsure by about that much, and those from the blank were mostly more negative than the measured ones. This layer's mean shift is negative from the blank and positive from the stack with no layer, so the calculation doesn't show which way it moves a threshold.", "threshold_shift_of_all_cells_V": {"mean": -0.202, "standard_error": 0.065, "cells": 126, "mean_from_the_stack_with_no_layer": 0.062}, "r2SCAN": {"vacuum_step_hafnia_less_silica_eV": -1.188, "slab_gap_eV": 3.427, "highest_filled_state_shares": {"O": 0.94, "Si": 0.0, "Hf": 0.02, "Ti": 0.01, "Sm": 0.02}, "lowest_empty_state_shares": {"O": 0.21, "Si": 0.01, "Hf": 0.01, "Ti": 0.75, "Sm": 0.01}, "threshold_shift_V": -0.43, "largest_force_left_eV_per_angstrom": 0.067, "dopants": {"Sm": {"effective_coordination_number": 4.78, "oxygen_bond_angstrom": 2.291, "share_of_its_oxygens_on_Si": 0.24, "share_of_its_oxygens_on_Hf": 0.59}, "Ti": {"effective_coordination_number": 4.32, "oxygen_bond_angstrom": 1.869, "share_of_its_oxygens_on_Si": 0.22, "share_of_its_oxygens_on_Hf": 0.61}}, "Si_O_Si_bridges": 45, "oxygens_on_one_Si": 6, "O_O_bonds": 0}, "structure_from_the_learned_potentials": {"cell_angstrom": [10.5, 10.5, 29.0], "elements": "O O O O Si O Si O O O O O Si O O Si Si Si O Si Si O O O Si O Si O O Si O O O Si O O O O O Si Si O O Si O O O O O Si Si O O O O O O Si Si O Si O O O Si Si O O Si O O Si O O Hf Hf O O O O O O O O O Hf Hf O Hf O Hf Hf Hf Hf O O Hf O Hf O O O O O O O O Hf Hf O Hf Hf Hf O O O Hf O O O O O O Hf O Hf O O O O O O Hf Hf O O O Hf O O O O Hf Hf O Ti Sm Sm Ti Sm O O O O Ti O O O O O O O O Ti Sm O", "tags": "1011000011011110101110010000111011011111000100010111010000001110010100101121121211222112121112222122121112122222112222212112111112122121111222121111111111111111111111", "positions_angstrom": [[4.03, 8.434, 9.767], [8.443, 6.073, 7.686], [8.597, 6.147, 12.278], [4.902, 10.412, 11.422], [9.724, 2.888, 8.168], [2.887, 0.908, 7.872], [4.263, 3.494, 6.84], [10.034, 6.24, 5.676], [0.832, 9.282, 9.978], [1.54, 2.279, 12.577], [4.219, 4.968, 6.173], [0.823, 10.261, 12.606], [3.685, 1.733, 9.007], [7.682, 5.118, 10.0], [0.526, 5.316, 11.891], [7.697, 0.242, 5.697], [2.851, 2.568, 11.663], [8.454, 5.959, 6.053], [7.028, 1.466, 11.158], [2.075, 5.424, 11.418], [7.648, 5.001, 11.623], [3.634, 6.554, 8.035], [2.22, 6.694, 5.87], [9.544, 1.364, 11.995], [1.938, 1.7, 6.786], [7.77, 4.581, 5.463], [6.352, 8.117, 5.957], [4.83, 7.526, 5.813], [9.75, 6.649, 10.002], [5.982, 0.484, 10.376], [8.233, 3.494, 11.898], [3.028, 2.708, 6.084], [8.919, 8.83, 8.824], [8.976, 5.567, 9.095], [8.655, 2.882, 6.98], [9.071, 2.124, 9.5], [4.588, 5.983, 10.576], [6.253, 4.977, 12.423], [2.841, 1.57, 10.366], [8.536, 2.125, 11.03], [7.491, 9.409, 8.34], [9.236, 10.458, 5.254], [0.541, 7.594, 7.771], [1.159, 9.089, 11.569], [6.641, 9.567, 5.225], [3.904, 3.24, 8.432], [10.012, 4.357, 8.802], [6.805, 9.779, 9.735], [6.643, 8.289, 7.54], [3.646, 6.848, 9.597], [10.021, 6.544, 11.603], [2.731, 8.861, 11.918], [7.672, 0.173, 7.331], [5.593, 9.324, 15.75], [0.144, 10.117, 7.539], [0.609, 8.67, 5.37], [5.844, 3.1, 6.669], [0.024, 8.908, 8.619], [0.727, 7.261, 6.171], [7.322, 1.73, 5.145], [0.364, 1.252, 12.956], [2.569, 3.991, 10.951], [2.148, 6.512, 10.202], [1.306, 0.767, 5.614], [0.179, 10.134, 5.908], [4.23, 8.947, 11.301], [0.671, 2.4, 7.586], [0.179, 7.91, 12.081], [3.73, 6.478, 6.437], [7.495, 7.1, 5.411], [5.21, 1.225, 9.191], [7.357, 3.101, 6.052], [5.455, 5.42, 20.132], [2.28, 1.83, 19.987], [7.464, 7.104, 23.427], [1.297, 3.564, 19.709], [0.207, 7.063, 14.708], [8.612, 1.854, 23.855], [7.765, 3.915, 18.655], [8.938, 3.606, 22.042], [7.462, 6.842, 15.363], [5.252, 7.775, 17.961], [3.362, 5.351, 23.852], [0.964, 3.602, 21.849], [0.925, 8.854, 23.807], [0.967, 0.194, 19.701], [8.841, 1.979, 18.555], [8.613, 8.852, 23.855], [6.087, 3.518, 19.685], [6.213, 3.606, 21.842], [3.97, 3.917, 16.301], [3.604, 1.636, 18.392], [1.279, 6.9, 19.794], [7.464, 3.604, 23.428], [3.368, 8.858, 23.851], [6.172, 8.856, 23.796], [4.804, 8.856, 22.321], [7.579, 9.046, 19.688], [10.056, 8.855, 22.332], [3.367, 1.855, 23.851], [10.494, 8.839, 20.16], [3.683, 3.604, 22.034], [4.866, 10.467, 18.15], [2.312, 5.238, 19.632], [2.641, 8.182, 19.318], [3.688, 7.105, 22.042], [10.347, 3.552, 18.315], [4.803, 1.856, 22.321], [7.467, 0.103, 23.428], [0.923, 1.856, 23.809], [10.055, 1.856, 22.334], [2.217, 3.603, 23.432], [6.274, 0.094, 19.657], [4.257, 1.6, 16.305], [8.936, 7.108, 22.036], [6.167, 5.355, 23.799], [2.217, 7.104, 23.432], [6.214, 7.103, 21.84], [0.966, 7.107, 21.848], [2.311, 10.485, 18.202], [3.687, 0.107, 22.035], [9.617, 5.241, 16.436], [9.088, 8.728, 16.491], [2.222, 0.104, 23.433], [2.245, 2.999, 17.625], [6.171, 7.301, 19.664], [5.304, 3.808, 14.926], [10.246, 1.844, 20.18], [4.906, 1.77, 20.147], [0.919, 5.359, 23.8], [7.4, 1.782, 19.951], [8.61, 5.357, 23.851], [4.801, 5.354, 22.323], [5.601, 7.294, 15.915], [6.171, 1.857, 23.795], [5.086, 8.923, 20.285], [10.229, 5.318, 20.211], [9.205, 5.31, 18.412], [10.485, 7.06, 18.213], [8.94, 0.104, 22.042], [0.966, 0.104, 21.852], [6.215, 0.104, 21.842], [9.164, 8.656, 18.519], [10.051, 5.358, 22.327], [2.931, 5.94, 12.706], [9.288, 6.968, 15.703], [0.496, 3.325, 16.141], [2.459, 6.58, 14.954], [5.755, 0.509, 16.296], [8.795, 0.391, 15.67], [4.229, 2.504, 12.436], [9.14, 2.211, 16.593], [7.886, 6.83, 18.611], [9.892, 0.116, 18.34], [4.834, 6.277, 12.466], [4.282, 5.823, 16.53], [3.007, 8.228, 16.428], [10.473, 1.444, 14.505], [4.864, 3.351, 18.142], [6.86, 1.107, 14.864], [2.201, 4.462, 15.347], [7.275, 0.586, 17.601], [5.268, 7.989, 12.069], [3.572, 8.884, 17.934], [6.065, 2.71, 13.416], [4.614, 6.874, 14.228]]}, "structure_after_r2SCAN": {"cell_angstrom": [10.5, 10.5, 29.0], "elements": "O O O O Si O Si O O O O O Si O O Si Si Si O Si Si O O O Si O Si O O Si O O O Si O O O O O Si Si O O Si O O O O O Si Si O O O O O O Si Si O Si O O O Si Si O O Si O O Si O O Hf Hf O O O O O O O O O Hf Hf O Hf O Hf Hf Hf Hf O O Hf O Hf O O O O O O O O Hf Hf O Hf Hf Hf O O O Hf O O O O O O Hf O Hf O O O O O O Hf Hf O O O Hf O O O O Hf Hf O Ti Sm Sm Ti Sm O O O O Ti O O O O O O O O Ti Sm O", "tags": "1011000011011110101110010000111011011111000100010111010000001110010100101121121211222112121112222122121112122222112222212112111112122121111222121111111111111111111111", "positions_angstrom": [[4.08, 8.411, 9.789], [8.443, 6.073, 7.686], [8.613, 6.088, 12.286], [4.93, 10.38, 11.444], [9.724, 2.888, 8.168], [2.887, 0.908, 7.872], [4.263, 3.494, 6.84], [10.034, 6.24, 5.676], [0.835, 9.246, 9.98], [1.435, 2.257, 12.519], [4.219, 4.968, 6.173], [0.846, 10.211, 12.581], [3.681, 1.733, 9.012], [7.679, 5.102, 9.999], [0.556, 5.278, 11.877], [7.697, 0.242, 5.697], [2.81, 2.529, 11.693], [8.454, 5.959, 6.053], [7.016, 1.47, 11.11], [2.105, 5.39, 11.407], [7.672, 4.939, 11.62], [3.634, 6.554, 8.035], [2.22, 6.694, 5.87], [9.488, 1.232, 11.957], [1.938, 1.7, 6.786], [7.77, 4.581, 5.463], [6.352, 8.117, 5.957], [4.83, 7.526, 5.813], [9.754, 6.634, 10.016], [5.973, 0.462, 10.365], [8.333, 3.459, 11.854], [3.028, 2.708, 6.084], [8.92, 8.829, 8.824], [8.971, 5.563, 9.1], [8.655, 2.882, 6.98], [9.088, 2.089, 9.475], [4.644, 5.963, 10.562], [6.279, 4.872, 12.417], [2.868, 1.545, 10.384], [8.542, 2.079, 10.999], [7.491, 9.409, 8.34], [9.236, 10.458, 5.254], [0.541, 7.594, 7.771], [1.174, 9.029, 11.564], [6.641, 9.567, 5.225], [3.904, 3.24, 8.432], [10.012, 4.357, 8.802], [6.802, 9.757, 9.737], [6.643, 8.289, 7.54], [3.687, 6.829, 9.6], [10.033, 6.496, 11.615], [2.743, 8.818, 11.906], [7.672, 0.173, 7.331], [5.798, 8.989, 15.84], [0.144, 10.117, 7.539], [0.609, 8.67, 5.37], [5.844, 3.1, 6.669], [0.024, 8.908, 8.619], [0.727, 7.261, 6.171], [7.322, 1.73, 5.145], [0.314, 1.176, 12.913], [2.599, 3.952, 10.953], [2.191, 6.484, 10.204], [1.306, 0.767, 5.614], [0.179, 10.134, 5.908], [4.252, 8.909, 11.331], [0.671, 2.4, 7.586], [0.2, 7.858, 12.107], [3.73, 6.478, 6.437], [7.495, 7.1, 5.411], [5.196, 1.196, 9.182], [7.357, 3.101, 6.052], [5.532, 5.045, 20.254], [2.32, 1.473, 20.1], [7.53, 6.725, 23.547], [1.326, 3.194, 19.822], [0.166, 6.732, 14.751], [8.678, 1.476, 23.975], [7.808, 3.531, 18.76], [9.004, 3.227, 22.162], [7.492, 6.466, 15.436], [5.343, 7.418, 18.057], [3.427, 4.972, 23.973], [1.03, 3.223, 21.969], [0.991, 8.475, 23.928], [1.01, -0.173, 19.827], [8.888, 1.595, 18.666], [8.679, 8.474, 23.975], [6.141, 3.144, 19.804], [6.278, 3.228, 21.963], [4.021, 3.626, 16.439], [3.641, 1.294, 18.504], [1.328, 6.513, 19.92], [7.53, 3.225, 23.549], [3.433, 8.479, 23.972], [6.237, 8.477, 23.916], [4.869, 8.478, 22.442], [7.62, 8.682, 19.789], [10.121, 8.476, 22.453], [3.432, 1.476, 23.971], [10.56, 8.455, 20.286], [3.749, 3.225, 22.154], [4.913, 10.122, 18.244], [2.356, 4.855, 19.756], [2.694, 7.756, 19.39], [3.754, 6.726, 22.162], [10.378, 3.169, 18.415], [4.869, 1.477, 22.442], [7.533, -0.276, 23.548], [0.988, 1.477, 23.93], [10.121, 1.476, 22.454], [2.283, 3.224, 23.552], [6.316, -0.272, 19.767], [4.309, 1.284, 16.413], [9.002, 6.729, 22.157], [6.233, 4.976, 23.919], [2.283, 6.725, 23.553], [6.28, 6.724, 21.961], [1.032, 6.728, 21.968], [2.374, 10.113, 18.36], [3.753, -0.272, 22.155], [9.642, 4.894, 16.55], [9.125, 8.331, 16.638], [2.287, -0.275, 23.554], [2.301, 2.671, 17.733], [6.222, 6.931, 19.777], [5.456, 3.581, 15.155], [10.292, 1.474, 20.3], [4.953, 1.397, 20.256], [0.985, 4.98, 23.92], [7.453, 1.398, 20.07], [8.675, 4.978, 23.972], [4.866, 4.975, 22.444], [5.658, 6.983, 16.009], [6.237, 1.478, 23.916], [5.123, 8.554, 20.386], [10.277, 4.928, 20.329], [9.25, 4.92, 18.534], [10.538, 6.666, 18.344], [9.006, -0.275, 22.163], [1.031, -0.276, 21.973], [6.28, -0.275, 21.962], [9.224, 8.264, 18.66], [10.117, 4.979, 22.448], [2.976, 5.885, 12.694], [9.296, 6.605, 15.811], [0.532, 3.003, 16.159], [2.509, 6.304, 15.027], [5.809, 0.194, 16.4], [8.819, -0.018, 15.668], [4.124, 2.445, 12.57], [9.195, 1.78, 16.705], [7.944, 6.441, 18.758], [9.943, -0.276, 18.477], [4.876, 6.202, 12.472], [4.252, 5.556, 16.596], [3.155, 8.01, 16.503], [10.413, 1.305, 14.46], [4.899, 3.023, 18.278], [6.854, 0.838, 14.958], [2.329, 4.114, 15.368], [7.296, 0.262, 17.703], [5.25, 7.952, 12.148], [3.66, 8.542, 18.078], [6.079, 2.518, 13.503], [4.732, 6.62, 14.271]]}, "notes_on_the_results": {"known_limit": "Where our DFT code holds a lanthanide's 4f shell in the core, it uses pslibrary's PAW files with an added f projector. That projector was set by agreement with VASP, so a repeat in VASP isn't wholly independent. "}, "run_times": ["melt and quench of 2 cells with the learned potential PET-MAD, 64 runs (166 atoms): 2,433 to 7,972 s each on 4 vCPUs (AMD EPYC, Intel Xeon).", "r²SCAN relaxation in our DFT code, 128 runs (166 atoms): 126 to 1,040 s each on 16 vCPUs (AMD EPYC, Intel Xeon).", "HSE06 single point in our DFT code, 4 runs (166 atoms): 474 to 921 s each on 16 vCPUs (AMD EPYC)."]}